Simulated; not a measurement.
{"step": "CH2C(C)O* → CH2CC* + O*", "face": "η₂-CuAl(001)", "about": "Part of a network of reactions for the thermal atomic layer deposition of CuAl on itself. The slab was cut from the crystal at rev-vdW-DF2's lattice (a = 12.064, b = 4.085, c = 6.914 Å), and is 11.3 Å thick, with its lowest 70% of atoms held and Al and Cu outermost. That cell is monoclinic, with β = 124.9°. In rev-vdW-DF2 it had the lowest surface energy of 43 endings of 6 low-index faces that aren't polar, each in its smallest cell, at chemical potentials midway between those of the film's equilibria with its two neighbouring solids. In rev-vdW-DF2's tests of this slab with Cl, CO and an adatom, a finer k-mesh than the energies' moved an energy of adsorption by up to 0.02 eV (1.6%), a wider cell (where the site was the same) by 0.01 eV (1.1%), and more held layers by 0.05 eV (3.6%), where the percentages are of those energies' mean size. The film is taken to be this form of the crystal, though it may grow in another, or be amorphous.", "method": "Plane-wave PAW DFT in our DFT code. rev-vdW-DF2 made the structures and vibrations, from starts that learned potentials proposed, and r²SCAN+rVV10, optB88-vdW and RPBE are single points on those structures. optB88-vdW is close kin to rev-vdW-DF2, so their agreement shows little, and RPBE has no dispersion, so it binds large fragments too weakly. A star marks what is adsorbed. Each fragment is alone in its cell on a clean face, where a film that grows is crowded and rough. Energies are electronic, with no zero-point energy unless they say so. The slab is Al60Cu55, with its lowest 80 atoms held, in a cell of 1.23 nm² by 27.5 Å, with a dipole correction. Its k-mesh is 2×2 shifted for structures and 3×3 shifted for energies, which are extrapolated from a Gaussian smearing of 0.2 eV. Each energy had a search for lower electronic states. rev-vdW-DF2's also tested for a magnet, and the other methods have spin only where it found one. Wavenumbers are with the slab held still, so by the reduced mass the stretch of a bond to one of its atoms is too low, by up to about half where that atom is much the lighter. Reactants and products are each at their lowest found, and apart, from runs that aren't among those timed here. Atoms count as bonded within 1.22 times the sum of their covalent radii plus 0.1 Å, and hollows of different stacking aren't told apart.", "search": "The learned potential PET-MAD began 18 scans and 40 guesses with the bonds half made, and refined the lowest, which it also tried at 24 other places. Another learned potential climbed from 32 copies of the lowest tops. DFT tried 2 of the lowest paths, and a lower one may exist. Moves between sites and conformers are taken to be faster than the step. One calculator jumped between all these structures, which is the likely cause of any warning on its trajectory's energy.", "known_errors": ["Against 15 barriers of small molecules on Ru, Rh, Ir and NiAl, derived from measurements (three are those of functionals that match molecular beams, one of them RPBE), the mean absolute error was 0.41 eV (46% of the mean size) in rev-vdW-DF2, 0.50 (55%) in r²SCAN+rVV10, 0.35 (39%) in optB88-vdW and 0.16 (18%) in RPBE. On average rev-vdW-DF2 put the 7 from the gas 0.56 eV (77%) too low, the 5 splittings on the surface 0.29 eV (31%) too low and the 3 recombinations 0.28 eV (22%) too high. In rev-vdW-DF2, 29 differences between them of over 0.2 eV (0.87 on average) were 58% off, and 86% had the right sign. So rev-vdW-DF2 missed our pass mark (0.2 eV and 25%, with differences under 50% off and 85% right in sign). RPBE met it. Trends between faces are barely tested. No measured case had a halogen, a precursor or a large ligand, or was on Mo or a silicide.", "A random 162 steps were searched again on PET-MAD alone, about three times as hard and from another seed. In rev-vdW-DF2 its top was over 0.1 eV lower (about 14% of a typical barrier) in 24, and that much higher in 11. Only 10 of the lower ones were converged saddles that lead to the products, and those were at most 0.5 eV lower.", "As a test of the program alone, VASP made r²SCAN+rVV10 single points on the same structures for 1099 steps of smaller fragments without spin. Its barriers differed from our DFT code's by a mean 0.004 eV (0.6% of their mean size), and by at most 0.03."], "outcome": "The top is a saddle that was converged on DFT's forces, with a negative curvature along its mode. DFT relaxations from its two sides gave the structures before and after it. Those could stop at 0.05 eV/Å, so either may be a shelf and no true minimum.", "top_above_the_reactants_eV": {"rev-vdW-DF2": 1.23, "r²SCAN+rVV10": 1.41, "optB88-vdW": 1.13, "RPBE": 1.41, "range": "0.28 eV, 22% of their mean size (0.28 eV without RPBE)"}, "reaction_energy_eV": {"rev-vdW-DF2": -0.05, "r²SCAN+rVV10": 0.14, "optB88-vdW": -0.22, "RPBE": 0.0, "range": "0.36 eV, 351% of their mean size (0.36 eV without RPBE)", "signs": "differ"}, "rates": {"about": "By transition-state theory, at kT/h over the highest in free energy of the top and the two sides, with no tunnelling, diffusion or count of equivalent paths. Where two fragments meet, a constant is per site, and is to be multiplied by both coverages. The adsorbate's atoms vibrate harmonically on a rigid slab, with imaginary modes and those under 50 cm⁻¹ raised to that, which understates the entropy of what is loosely bound.", "°C": [200, 300, 400], "forward": {"rev-vdW-DF2_zero_point_change_to_the_top_eV": -0.08, "rev-vdW-DF2_prefactor_over_the_top_at_300_°C_per_s": "1.2e+13", "log10_rate_constant_per_s": {"rev-vdW-DF2": [0.7, 2.9, 4.5], "r²SCAN+rVV10": [-1.2, 1.4, 3.2], "optB88-vdW": [1.7, 3.8, 5.2], "RPBE": [-1.2, 1.4, 3.2], "range": [2.9, 2.4, 2.0], "range_without_RPBE": [2.9, 2.4, 2.0]}}, "backward": {"rev-vdW-DF2_zero_point_change_to_the_top_eV": -0.01, "rev-vdW-DF2_prefactor_over_the_top_at_300_°C_per_s": "6.4e+12", "log10_rate_constant_per_s": {"rev-vdW-DF2": [-0.9, 1.6, 3.3], "r²SCAN+rVV10": [-0.6, 1.7, 3.4], "optB88-vdW": [-1.6, 0.9, 2.7], "RPBE": [-2.2, 0.4, 2.3], "range": [1.6, 1.3, 1.1], "range_without_RPBE": [1.0, 0.8, 0.7]}}}, "in_rev-vdW-DF2": {"apart": {"CH2C(C)O*": "C to 2 Al and 2 Cu; C to 1 Al (×2); O to 1 Al", "CH2CC*": "C to 2 Al and 2 Cu; C to 2 Al; C to 1 Al", "O*": "O to 2 Al"}, "along_the_path": {"before": {"eV_against_the_top_on_the_structures_mesh": -1.15, "parting_C2–O6_Å": 1.33, "bonded": "C to 2 Al and 2 Cu; C to 1 Al (×2); O to 1 Al"}, "top": {"eV_against_the_top_on_the_structures_mesh": 0.0, "parting_C2–O6_Å": 1.86, "bonded": "C to 2 Al and 2 Cu; C to 2 Al; C to 1 Al; O to 2 Al"}, "after": {"eV_against_the_top_on_the_structures_mesh": -1.15, "parting_C2–O6_Å": 3.03, "bonded": "C to 1 Al and 1 Cu; C to 1 Al (×2); O to 2 Al"}}, "at_the_top": {"bonds_to_the_slab_Å": {"C1–Cu(s)": [1.96, 2.3], "C1–Al(s)": [2.04, 2.32], "C2–Al(s)": [2.51, 2.54], "C3–Al(s)": [2.09], "O6–Al(s)": [1.81, 1.86]}, "own_bonds_Å": {"C1–C2": 1.32, "C2–C3": 1.42, "C3–H4": 1.1, "C3–H5": 1.09}, "bader_charge_e": -2.93, "bader_charges_e": {"C1": -1.05, "C2": -0.09, "C3": -0.44, "H4": 0.04, "H5": 0.06, "O6": -1.44}, "work_function_eV": {"clean": 4.09, "with_it": 4.16}, "d_band_centre_of_the_bonded_atoms_when_clean_eV": -3.68, "largest_move_of_a_slab_atom_Å": 1.15, "wavenumbers_cm-1": "380i 184 228 261 350 353 379 496 516 582 644 857 1023 1055 1378 1595 2993 3083", "structure_Å": "C1 0.00 0.00 0.87; C2 -0.04 -1.13 1.56; C3 -0.97 -2.06 2.09; H4 -1.86 -1.59 2.52; H5 -0.57 -2.88 2.70; O6 1.54 -2.10 1.42; Cu(s) -0.17 -0.56 -1.35; Al(s) 2.00 -0.91 0.14; Al(s) -1.51 1.10 0.07; Cu(s) 1.05 1.40 0.00; Al(s) -1.46 -2.71 0.17; Al(s) 1.78 -3.72 0.56"}}, "notes_on_the_results": {"doubts": ["The top moves an atom of the slab by 1.15 Å, so it doesn't simply lie on the face as that was cut."]}, "run_times": ["a search for a fragment's poses with the learned potential PET-MAD (121 atoms): 613 s on 16 vCPUs (AMD EPYC).", "a search for a step's saddles with the learned potential PET-MAD (121 atoms): 864 s on 16 vCPUs (Intel Xeon).", "rev-vdW-DF2 search for a saddle and its ends in our DFT code, with the learned potential PET-MAD choosing the steps (121 atoms): 1,759 s on 16 vCPUs (Intel Xeon).", "rev-vdW-DF2 relaxation of a slab in our DFT code (115 atoms): 109 s on 16 vCPUs (Intel Xeon).", "rev-vdW-DF2 single point on a slab in our DFT code, with a search for lower electronic states, 3 runs (115 to 121 atoms): 61 to 696 s each on 16 vCPUs (AMD EPYC, Intel Xeon).", "r²SCAN+rVV10 single point on a slab in our DFT code, with a search for lower electronic states, 2 runs (115 to 121 atoms): 171 to 344 s each on 16 vCPUs (AMD EPYC).", "optB88-vdW single point on a slab in our DFT code, with a search for lower electronic states, 2 runs (115 to 121 atoms): 112 to 266 s each on 16 vCPUs (Intel Xeon).", "RPBE single point on a slab in our DFT code, with a search for lower electronic states, 2 runs (115 to 121 atoms): 43 to 59 s each on 16 vCPUs (AMD EPYC).", "searches for saddles and their ends with a learned potential, and not DFT (121 atoms): 11 s on one shared H100.", "rev-vdW-DF2 force constants of an adsorbate by finite differences in our DFT code (121 atoms): 796 s on 16 vCPUs (AMD EPYC)."]}